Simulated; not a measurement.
{"formula": "BaSr2AlO4F", "space_group": "I4/mcm", "property": "point defect", "of": {"defect": "K on Ba's site"}, "method": {"name": "r²SCAN supercell at one k-point, searched from several starting structures in PBEsol, corrected for its size, and set against HSE06's band edges", "program": "VASP 6.6.1, with our DFT code for the band edges and the permittivity, and pydefect 0.10.1 for the correction", "known_error": "Twenty-four acceptors' levels were 0.26 eV from measured ones on average, and mostly too deep, and localised holes were up to 0.8 eV too deep; formation energies were 0.5 eV off for Schottky and Frenkel pairs, nearly all in halides, and a like calculation of neutral oxygen vacancies was 0.8 eV off."}, "notes": ["Charges from +1 to −1 were calculated, in a supercell of 72 atoms whose images lie 9.8 Å apart. There, at one mean-value k-point, away from Γ, VASP relaxed nine defect structures with PBEsol, and then, with r²SCAN, the best at each charge that the defect held. A relaxation stops, often at its first step in the second functional, once it is predicted to gain under 4 meV more in the first or 8 meV in the second, and that gain is counted. One that runs out of steps may have up to 50 meV left. The size correction (after Kumagai and Oba) uses a static permittivity of 12.2 to 13.9 by axis.", "The remaining notes are on the crystal's structure and ground state.", "The gap in r²SCAN is typically 20 to 30% too narrow, by our tests."], "caution": "Some of these results are doubtful; see the notes after them.", "structure": {"cell": {"a": 6.901, "c": 11.206}, "sites": [["Ba", "4a", 0, 0, 0.25], ["Sr", "8h", 0.1688, 0.6688, 0], ["Al", "4b", 0, 0.5, 0.25], ["O", "16l", 0.1385, 0.6385, 0.3535], ["F", "4c", 0, 0, 0]], "relaxed_in": "r²SCAN", "starting_structure": "a calculated one from the Materials Cloud three-dimensional crystals database, as copied in the data set Massive Atomic Diversity"}, "values": {"host_band_gap_eV": 6.12, "stable_charges": [0, -1], "further_charges_may_be_stable": true, "transition_levels": [{"charges": "0/-1", "above_valence_band_eV": 1.09, "below_conduction_band_eV": 5.03, "kind": "hole localised at the defect"}], "formation_energy_with_fermi_level_at_valence_band_top_eV": {"0": 0.88, "-1": 1.97}, "formation_energy_with_fermi_level_in_mid_gap_eV": -1.09, "growth_for_these_energies": {"favours_the_defect": "most", "chemical_potentials_from_elements_at_0_K_eV": {"K": -1.85, "Ba": -4.97}, "in_equilibrium_with": ["O₂ gas at 1000 K and 1 bar", "solid KF from the Materials Project", "solid SrO from the Materials Project", "solid KAlO₂ from the Materials Project", "solid BaSr₁₁Al₄O₁₆F₄ from the Materials Project"]}, "unpaired_electrons": {"0": 1, "-1": 0}, "capture_of_a_carrier": {"charge_before": 0, "captures": "electron", "zero_phonon_line_eV": 5.03, "relaxation_energy_eV": 1.22, "mean_phonon_energy_meV": 57, "huang_rhys_factor": 21.4, "classical_barrier_to_nonradiative_capture_eV": 2.97, "emission_peak_if_radiative_eV": 3.81, "emission_width_at_300_K_eV": 0.69}}, "ground_state": {"method": "r²SCAN", "program": "our DFT code", "energy_above_hull_meV_per_atom": 0, "magnetic_order": "none"}, "notes_on_the_results": {"notes": ["Aligned by the mean electrostatic potential, HSE06's valence-band top lies 0.78 eV below r²SCAN's, and its conduction-band bottom 0.18 eV above r²SCAN's, whose gap is 5.16 eV with the supercell's settings. Unless it is said below, a deep level stays put while those edges move, so its depth changes by that edge's shift.", "At the level (0/−1) the hole is localised on a pair of O that were 2.68 Å apart. Its energy is taken from the orbital that it empties, in the distorted cell with that orbital filled, since r²SCAN would spread it out, and moves with the valence-band top from r²SCAN to HSE06. It isn't known whether the defect can turn positive, since no starting structure put a second hole into the first one's distortion.", "At a charge of −1, it has 2 F at 2.81 Å and 8 O at 2.99 Å, where Ba had 2 F at 2.80 Å and 8 O at 2.91 Å. At a charge of 0 the defect has the localised hole. It is shared by two O, which close from 2.68 to 2.39 Å and hold 50% and 39% of its orbital.", "At a charge of 0 the defect can capture an electron from the conduction-band bottom, which frees 5.03 eV. The atoms then move, by 2.5 amu^½ Å in mass-weighted distance, and give 1.22 eV to phonons, so the emission peaks at 3.81 eV. Of that relaxation, 0.38 eV is the correction for the cell's size, mostly for the ions' polarisation beyond it. The motion and its forces are only those within the cell. By the forces that set off that motion, the phonons' mean energy is 57 meV, and so the Huang–Rhys factor is 21. That makes the band 0.62 eV wide at half its height in the cold, and 0.69 eV at 300 K. The two states' parabolas cross 3.0 eV up, which is the classical barrier to capture without light. Any error in HSE06's gap passes into these energies. Stiff modes rule the phonons' mean energy, so the Huang–Rhys factor is a lower bound. The electron is taken from its band's edge, though by this method it first traps itself in this crystal, by perhaps 0.17 eV, which would lower the zero-phonon line by as much. In our tests in GaN, this method's emission peaks were 0.15 to 0.9 eV too low.", "By this method a hole also traps itself in the perfect crystal, by 0.69 eV, so no more than the rest of its depth binds it to the defect.", "With the Fermi level at the valence-band top, the formation energy is 3.56 eV at a charge of +1. By these runs that charge is never stable, and in a larger cell the defect may not keep it.", "F₂ and O₂ are taken as no richer than at 1000 K and 1 bar, and all else is at 0 K. With the Fermi level less than 4.15 eV below the conduction-band bottom its energy is below zero, so it would form until it had pushed the Fermi level back.", "Only the nearest neighbours are listed, so longer bonds may be left out. HSE06 often makes so wide a gap too narrow, by a few tenths of an eV or, in the widest, by over 2 eV, so levels may lie further from one edge or both than is given, and one just inside the true gap may be missed. The edges' error also passes into the formation energies of charged states, and of those with a shallow or localised carrier."]}, "run_times": {"this_property": ["Our DFT code, r²SCAN single point (18 atoms, 32 k-points): 8 s on 4 vCPUs (AMD EPYC).", "Our DFT code, HSE06 single point with band energies (18 atoms, 3×3×3 k-mesh, bands at 2 k-points): 40 s on 16 vCPUs (AMD EPYC).", "Our DFT code, r²SCAN single point with band energies (18 atoms, 75 k-points, bands at 4 k-points): 9 s on 4 vCPUs (AMD EPYC).", "Our DFT code, r²SCAN DFPT Γ-point phonons, permittivity and Born charges with their ground state (18 atoms, 32 k-points, further k-points of its own for the field's response): 32 s on 16 vCPUs (AMD EPYC).", "pydefect, finite-size charge corrections, 13 runs: 2 to 3 s each on 4 vCPUs, summing to 36 s.", "Its runs, timed or not, include those on the perfect crystal, and any on an element, but not those behind its hull of competing phases."]}}